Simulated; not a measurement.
{"formula": "Co3Mn2Cr3O16", "space_group": "Cm", "property": "electric field gradients and quadrupole couplings", "method": {"name": "r²SCAN+U (U = 2.3 eV on Co, 1.7 eV on Mn and 1 eV on Cr)", "program": "dft", "known_error": "In our tests on 74 crystals, none a known magnet or with a U, 83 quadrupole couplings lay typically 10% from the measured ones, but small ones can be far off, and in four salts with nearly degenerate d orbitals Fe's Mössbauer splittings were mostly 1.6 to 3 times too large."}, "notes": ["The gradients are for atoms at rest. Vzz is the tensor's principal value of largest size. A coupling is the size of eQVzz/h, for the isotope's tabulated quadrupole moment Q (Stone, IAEA, INDC(NDS)-0833, 2021). A site's number counts its element's sites in the structure's order.", "The gradients are those of the magnetic state, whose order, uneven filling of the orbitals or slight distortion can give a site a gradient or an asymmetry that the structure's symmetry forbids. Where it makes a site's atoms differ, the largest is given. An NQR line leaves out the hyperfine field of that order, which would split it.", "The remaining notes are on the crystal's structure and ground state.", "In our tests on oxides, the gap in r²SCAN with a U missed measured ones by 0.5 eV on average, and was about as often too wide as too narrow.", "r²SCAN+U can choose the wrong magnetic order, or give one to a crystal that really has none."], "caution": "Some of these results are doubtful; see the notes after them.", "structure": {"cell": {"a": 9.785, "b": 5.669, "c": 8.665, "beta": 89.92}, "sites": [["Co", "2a", 0, 0, 0], ["Co", "4b", 0.0853, 0.2526, 0.5039], ["Mn", "2a", 0.5057, 0, 0.2346], ["Mn", "2a", 0.84, 0, 0.7307], ["Cr", "2a", 0.3328, 0, 0.5122], ["Cr", "4b", 0.251, 0.248, 0.0103], ["O", "2a", 0.007, 0, 0.6119], ["O", "2a", 0.1656, 0, 0.896], ["O", "2a", 0.1654, 0, 0.3962], ["O", "2a", 0.3455, 0, 0.1052], ["O", "2a", 0.508, 0, 0.6145], ["O", "2a", 0.6515, 0, 0.3757], ["O", "2a", 0.6968, 0, 0.8747], ["O", "2a", 0.8432, 0, 0.1172], ["O", "4b", 0.0893, 0.2544, 0.1108], ["O", "4b", 0.2564, 0.2511, 0.6091], ["O", "4b", 0.4119, 0.2822, 0.8714], ["O", "4b", 0.4324, 0.218, 0.3745]], "relaxed_in": "r²SCAN+U (U = 2.3 eV on Co, 1.7 eV on Mn and 1 eV on Cr)", "starting_structure": "a calculated one from the Materials Project"}, "values": {"sites": {"Co1": {"Vzz_1e21_V_per_m2": 11.9, "asymmetry": 0.65, "Vzz_axis": "along c", "isotope": "59Co", "quadrupole_coupling_size_MHz": 121, "highest_NQR_line_MHz": 24.8}, "Co2": {"Vzz_1e21_V_per_m2": 13.1, "asymmetry": 0.78, "Vzz_axis": "at 65° to its shortest bond (to O)", "isotope": "59Co", "quadrupole_coupling_size_MHz": 133, "highest_NQR_line_MHz": 26.6}, "Mn1": {"Vzz_1e21_V_per_m2": -1.8, "asymmetry": 0.34, "isotope": "55Mn", "quadrupole_coupling_size_MHz": 14.4, "highest_NQR_line_MHz": 4.21}, "Mn2": {"Vzz_1e21_V_per_m2": -1.82, "asymmetry": 0.71, "isotope": "55Mn", "quadrupole_coupling_size_MHz": 14.5, "highest_NQR_line_MHz": 4.03}, "Cr1": {"Vzz_1e21_V_per_m2": -8.58, "asymmetry": 0.49, "isotope": "53Cr", "quadrupole_coupling_size_MHz": 31.1, "highest_NQR_line_MHz": 16.2}, "Cr2": {"Vzz_1e21_V_per_m2": -9.4, "asymmetry": 0.29, "isotope": "53Cr", "quadrupole_coupling_size_MHz": 34.1, "highest_NQR_line_MHz": 17.3}, "O1": {"Vzz_1e21_V_per_m2": -11.7, "asymmetry": 0.08, "isotope": "17O", "quadrupole_coupling_size_MHz": 7.23, "highest_NQR_line_MHz": 2.17}, "O2": {"Vzz_1e21_V_per_m2": 5.74, "asymmetry": 0.12, "isotope": "17O", "quadrupole_coupling_size_MHz": 3.56, "highest_NQR_line_MHz": 1.06}, "O3": {"Vzz_1e21_V_per_m2": -6.2, "asymmetry": 0.48, "isotope": "17O", "quadrupole_coupling_size_MHz": 3.84, "highest_NQR_line_MHz": 1.11}, "O4": {"Vzz_1e21_V_per_m2": -3.86, "asymmetry": 0.87, "isotope": "17O", "quadrupole_coupling_size_MHz": 2.39, "highest_NQR_line_MHz": 0.646}, "O5": {"Vzz_1e21_V_per_m2": -6.52, "asymmetry": 0.42, "isotope": "17O", "quadrupole_coupling_size_MHz": 4.04, "highest_NQR_line_MHz": 1.17}, "O6": {"Vzz_1e21_V_per_m2": -4.15, "asymmetry": 0.07, "isotope": "17O", "quadrupole_coupling_size_MHz": 2.57, "highest_NQR_line_MHz": 0.771}, "O7": {"Vzz_1e21_V_per_m2": -3.47, "asymmetry": 0.92, "isotope": "17O", "quadrupole_coupling_size_MHz": 2.15, "highest_NQR_line_MHz": 0.575}, "O8": {"Vzz_1e21_V_per_m2": 6.47, "asymmetry": 0.19, "isotope": "17O", "quadrupole_coupling_size_MHz": 4.0, "highest_NQR_line_MHz": 1.19}, "O9": {"Vzz_1e21_V_per_m2": 4.39, "asymmetry": 0.99, "isotope": "17O", "quadrupole_coupling_size_MHz": 2.72, "highest_NQR_line_MHz": 0.72}, "O10": {"Vzz_1e21_V_per_m2": -5.65, "asymmetry": 0.87, "isotope": "17O", "quadrupole_coupling_size_MHz": 3.5, "highest_NQR_line_MHz": 0.946}, "O11": {"Vzz_1e21_V_per_m2": -6.03, "asymmetry": 0.77, "isotope": "17O", "quadrupole_coupling_size_MHz": 3.73, "highest_NQR_line_MHz": 1.02}, "O12": {"Vzz_1e21_V_per_m2": -6.33, "asymmetry": 0.73, "isotope": "17O", "quadrupole_coupling_size_MHz": 3.92, "highest_NQR_line_MHz": 1.08}}}, "ground_state": {"method": "r²SCAN+U", "program": "dft", "energy_above_hull_meV_per_atom": 175, "magnetic_order": "ferromagnetic"}, "notes_on_the_results": {"notes": ["By Löwdin's projections, Co1's d orbitals hold 7.07 electrons, and dxy + dx²−y² − (dxz + dyz)/2 − dz² is +0.36, with z along the axis of Vzz; Co2's d orbitals hold 7.05 electrons, and dxy + dx²−y² − (dxz + dyz)/2 − dz² is +0.38, with z along the axis of Vzz. These counts move charge from anions to cations, so they compare only between sites with like neighbours, and to about 0.03 electron. A positive imbalance makes Vzz more positive, but uneven p orbitals, which aren't counted, often outweigh it.", "Where the asymmetry is near 1, Vzz's sign and axis say little.", "The remaining notes are on the crystal's structure and ground state.", "The electrons with a U may settle in several states, and this is the lowest that a search found in this cell."]}, "run_times": {"this_property": ["r²SCAN+U single point with electric field gradients (24 atoms, 196 k-points, spin-polarised): 1.9 min on 16 vCPUs (AMD EPYC).", "r²SCAN+U single point (24 atoms, 196 k-points, spin-polarised): 1.9 min on 16 vCPUs (AMD EPYC).", "Together these used 59 vCPU-minutes."]}}